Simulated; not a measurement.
{"formula": "Co4Ni3", "space_group": "Immm", "property": "Bader charges", "method": {"name": "r²SCAN, with Bader's analysis of the density", "program": "our DFT code", "known_error": "In our tests on over 100 crystals, our DFT code's and VASP's mean charges of an element differed by 0.01 e in the median, and by about 0.3 e at most, in perchlorates, where our DFT code's match a calculation with all the electrons."}, "notes": ["Sites are numbered by element in the order of the structure's list, and are given only where an element's atoms differ by 0.05 e or more.", "A Bader charge is not an oxidation state: in a salt it's usually smaller, and in an alloy it also counts how the atoms share the space.", "Our own script averages the atoms' charges, and gives any maximum of the density on a bond between two like atoms of a non-metal or metalloid to those atoms.", "Electrons between the atoms, as in an electride, count as an atom's unless the density has a maximum there.", "The remaining notes are on the crystal's structure and ground state.", "r²SCAN puts the magnetic metals Cr, Fe and Co too low in energy beside many of their compounds, so one that has been made can seem unstable, most of all where that element is among its competing phases.", "r²SCAN can give a metal moments that are too large, or that the real one lacks, and can choose the wrong order."], "structure": {"cell": {"a": 2.423, "b": 3.598, "c": 17.09}, "sites": [["Co", "4i", 0, 0, 0.286], ["Co", "4i", 0, 0, 0.4284], ["Ni", "2a", 0, 0, 0], ["Ni", "4i", 0, 0, 0.1423]], "relaxed_in": "r²SCAN", "starting_structure": "a calculated one from the Alexandria database"}, "values": {"mean_charges_e": {"Co": 0.11, "Ni": -0.15}, "charges_of_unlike_sites_e": {"Co1": 0.08, "Co2": 0.14}, "mean_basin_volumes_Å3": {"Co": 10.5, "Ni": 10.8}}, "ground_state": {"method": "r²SCAN", "program": "our DFT code", "energy_above_hull_meV_per_atom": 23, "magnetic_order": "ferromagnetic"}, "run_times": {"this_property": ["Our DFT code, r²SCAN single point with Bader charges (7 atoms, 1,280 k-points, spin-polarised): 40 s on 16 vCPUs (AMD EPYC)."]}}